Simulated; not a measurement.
{"formula": "CrSnSe2", "space_group": "P2_1/m", "property": "band gap", "method": {"name": "HSE06, without phonons or spin–orbit coupling", "program": "dft", "known_error": "In our tests HSE06 left no gap in two magnets that are measured to have one of about 1 eV or more."}, "notes": ["The calculation keeps the crystal's symmetry, so it could miss a gap that needs orbitals or charges to order, or atoms to pair.", "The remaining notes are on the crystal's structure and ground state.", "Without a U, r²SCAN+rVV10 can turn an insulating sulfide or selenide with moments into a metal, as r²SCAN did GaV₄S₈ in our tests, though most such metals had no gap in HSE06 either.", "r²SCAN+rVV10 can give a metal moments that are too large, or that the real one lacks, and can choose the wrong order."], "caution": "The crystal's structure or ground state is in some doubt; see the notes after the results.", "structure": {"cell": {"a": 6.037, "b": 3.571, "c": 8.88, "beta": 102.88}, "sites": [["Cr", "2e", 0.2409, 0.25, 0.0016], ["Sn", "2e", 0.7416, 0.25, 0.4943], ["Se", "2e", 0.639, 0.25, 0.1594], ["Se", "2e", 0.856, 0.25, 0.8289]], "relaxed_in": "r²SCAN+rVV10", "starting_structure": "a calculated one from the Alexandria database"}, "values": {"band_gap_eV": 0.0}, "ground_state": {"method": "r²SCAN+rVV10", "program": "dft", "energy_above_hull_meV_per_atom": 75, "band_gap_eV": 0.0, "band_gap_with_spin_orbit_eV": 0.0, "magnetic_order": "antiferromagnetic"}, "notes_on_the_results": {"notes": ["The remaining notes are on the crystal's structure and ground state.", "The crystal's relaxation began in space group P3m1 with 4 atoms in the primitive cell, and didn't keep that symmetry.", "The pattern of the opposed spins is in doubt, since the order that was lowest in rougher runs seems to lack a change of structure by which the ground state gained.", "Against the structure on which the magnetic orders were first compared, the lowest one's relaxation strains the crystal by up to 13.2% and shifts atoms by up to 0.82 Å."]}, "run_times": {"this_property": ["HSE06 single point with band energies, 2 runs (16 atoms, 48 k-points, bands at 8 k-points, spin-polarised): 2.0 min each on 32 vCPUs (Intel Xeon).", "PBEsol+U single point, 6 runs (16 atoms, 8 k-points, spin-polarised): 9 to 15 s each on 4 vCPUs (Intel Xeon), summing to 76 s.", "PBEsol+U search for the lowest filling of the orbitals (16 atoms, 8 k-points, spin-polarised, light settings): 13 s on 4 vCPUs (Intel Xeon).", "Together these used 2.3 vCPU-hours."]}}